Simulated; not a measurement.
{"title": "the first reaction of H• near the Ge–Ge back bond of (*Ge)₂GeH₂, on Si₀.₅Ge₀.₅(100)-(2×1), with one H on each dimer atom (after 1 H₂)", "sort": "an etchant's first reaction at a bond", "process": "chemical etching, by neutral molecules or atoms in a vacuum, with no ions, light or solvent", "equation": "the surface + H(g) → H (on its neighbour Ge44), with the surface's Ge36–Ge44 parted", "notation": "A star marks an atom that is bound to the rest of the solid, a dot a dangling bond, and (g) one molecule or atom in the gas.", "surface": "Si₀.₅Ge₀.₅(100)-(2×1), with one H on each dimer atom. The surface had already been through (*Ge)₂(*SiH)GeH + H₂(g) → (*Ge)₂GeH₂ + *SiH₂. Each earlier step gave the lowest such product that a search found, whatever its barrier.", "molecules": ["H, hydrogen atom"], "method": {"slab": "The slab was cut from the bulk crystal, with 7 atomic layers and an H-capped back. The lowest 2 layers and their H are held. For this record DFT relaxed all but the 32 held atoms of the slab's 82 (Ge₂₈Si₂₈H₂₆), in a periodic cell of 11.07 by 11.07 Å at 90° (1.22 nm²) that is 25 Å high.", "dft": "Plane-wave PAW DFT, with a cutoff of 510 eV (around which the plane waves fade out), a 2×2 mesh of k-points shifted from Γ by 0.5 and 0.5 of a step, Gaussian smearing of 0.01 eV and a dipole correction. Each gas is one molecule in a box, at the same cutoff. Structures were converged on r²SCAN+rVV10's own forces, to 0.03 eV/Å unless a doubt says otherwise, by our optimiser, in which a learned potential only chooses the next point. Each energy is then a single point with a search for lower electronic states, magnetic ones included. The values in HSE06-D3(BJ), rev-vdW-DF2 and RPBE are such single points on r²SCAN+rVV10's structures, and not those methods' own minima or saddles. RPBE has no dispersion term, so can put a state that dispersion binds, as it does a large adsorbed molecule, far too high.", "search": "Paths were searched with the potential PET-MAD (PET-MAD-S 1.6, learned from r²SCAN without spin), with D3(BJ) added. From 3 choices of reacting atoms it relaxed 80 poses with the bonds half made, tried to climb from 6 of them to saddles, and drove the bonds from 10 other starts, and found 9 paths, repeats included. The choices were of these sorts: at the reacting atom; at its neighbour. One of the lowest paths was then tried in DFT. A lower path, or another reaction altogether, may exist. Any barrier between the gas and the path's start wasn't searched for in DFT. Beside those counts, a second search from 25 new starts, with another learned potential, offered DFT no further path. Paths that begin after some other reaction were refused.", "clusters": "A value “on a cluster” is the slab's in HSE06-D3(BJ), plus the named method's less HSE06-D3(BJ)'s on H19Ge7Si2, which is cut from each structure around the reacting atoms, with H on its 14 cut bonds. A gas is its own cluster. Those runs are the DFT code's, all-electron and scalar-relativistic, with the functionals in x2c-TZVPPall with added diffuse functions, and with no counterpoise correction. Whatever the cluster leaves out, such as most of a molecule's binding by dispersion, stays the hybrid's. As a test of the cut, the change from r²SCAN+rVV10 to HSE06-D3(BJ) in the reaction energy differs by 0.00 eV between cluster and slab, or 0% of that value.", "zero_point_terms": "They are harmonic, from the vibrations of 9 atoms at and around the reacting bonds, with all the others held.", "warnings": "The optimiser's points go through the program's interface for dynamics, which can warn of a trajectory's energy whenever the search jumps to an unrelated structure. A real change of electronic state at a given structure shows against its single point, and is then listed as a doubt."}, "known_errors": ["For five abstractions of H from silanes and germane by H or Br atoms in the gas, whose measured activation energies are 0.03 to 0.22 eV, r²SCAN+rVV10 and HSE06-D3(BJ) gave no barrier, and CCSD(T) on r²SCAN+rVV10's paths was 67% too low, so all missed our mark. The highest step of one atom's removal didn't predict the measured activation energies of eight whole etches of Si and SiO₂, and missed our mark. Three of those, all by halogens or their atoms, had a stage for which no path to a stable product was found, and the other five were off by 0.8 eV on average (about 80%).", "In a random 44 steps with a whole barrier, a harder search from another seed moved that by a mean 0.04 eV (3%), and lowered no highest saddle by over 0.05 eV, but in two it found only a barrier 0.3 or 0.5 eV (5 or 48%) higher. Of eight with a partial or stray path, it lowered one by 1.05 eV (75% of those barriers' mean). Of 11 with no barrier, it gave a saddle in one. ", "Energies are electronic ones, extrapolated to no smearing, with no zero-point, thermal or entropy terms and no spin–orbit coupling. They hold for this slab and coverage, and the slab's size wasn't varied for this case.", "A surface that earlier steps prepared may not be in its lowest form. ", "Only this bond was searched, so the etchant may react more easily at another. "], "doubts": ["Semilocal DFT spreads an unpaired electron too widely, which usually lowers a radical's barriers, and can remove them.", "The alloy is one random arrangement, with each layer half Ge and every dimer Si–Ge, whereas Ge gathers at a real face.", "Some of these results are doubtful; see the notes after them."], "reacting_bonds": {"mechanism_searched": "A search for the cleavage of just this bond found no path from the whole etchant and surface. So this one asked only for the radical's binding to either of its atoms, and the equation tells what followed. A further try then did find a path for that cleavage, which has a record of its own.", "how_the_search_began": "at its neighbour", "bonds_to_form": ["Ge44–H83"]}, "outcome": "No barrier was found along this path. DFT followed it downhill to the reacted state. It starts 0.11 eV below the reactants apart, with the gas's nearest atom 2.4 Å from one of the surface's.", "values": [{"quantity": "barrier from the path's start to its end", "definition": "No saddle was found, in r²SCAN+rVV10. The other methods didn't test that.", "eV": {"r²SCAN+rVV10": 0.0}}, {"quantity": "reaction energy", "definition": "The energy of the path's end less that of the reactants apart. It's negative where the step releases energy. The product is the minimum in which this path ends, and may not be the lowest.", "eV": {"r²SCAN+rVV10": -0.87, "HSE06-D3(BJ)": -0.78, "rev-vdW-DF2": -1.02, "RPBE": -0.81, "ωB97M-V on a cluster": -0.86}, "agreement": "The slab's 3 methods with dispersion agree on the sign, and span 0.24 eV, or 28% of r²SCAN+rVV10's value. RPBE, without dispersion, has the same sign as r²SCAN+rVV10.", "zero_point_term_to_add_eV": {"r²SCAN+rVV10": 0.19}}], "states": {"about": "All of these are r²SCAN+rVV10's, unless a key names another method. An atom's number is its place in the cell, and a bonded neighbour is any atom within about 1.3 times the sum of the covalent radii, which at a saddle can be a mere contact. Energies count from the surface before the step, with any arriving gas far away. Stiff vibrations are the harmonic ones above 1300 cm⁻¹, of the atoms around the reacting bonds alone. Bader's charges are left out where their basins were doubtful, and on a slab with covalent bonds between like atoms, where their signs can mislead. Löwdin's are on another scale, and are too positive by the electrons that their orbitals miss, as their mean shows. Atoms' moments are Hirshfeld's. A slab's gap and edges are those of the whole thin slab at its k-points, surface states and underside included, so they aren't the material's own. Those points omit Γ, so they can overstate even the slab's gap, and serve only to compare states. The dipole is the whole cell's, and is positive where its positive end is on top.", "in_order": [{"state": "the surface before the step", "is": "a minimum", "stiff_vibrations_per_cm": [2066, 2104, 2160], "bonded_neighbours_Å": {"Ge44": "Si51 2.39, Ge52 2.43, Ge36 2.43, Ge39 2.45"}, "loewdin_charges_e": {"Ge44": -0.02, "mean of all atoms": 0.03}, "gap_eV": {"r²SCAN+rVV10": 1.74, "HSE06-D3(BJ)": 2.14}, "band_edges_from_the_vacuum_eV": {"r²SCAN+rVV10": {"highest_filled": -5.07, "lowest_empty": -3.32}, "HSE06-D3(BJ)": {"highest_filled": -5.28, "lowest_empty": -3.14}}, "dipole_e_Å": 0.01}, {"state": "the arriving gas", "is": "an atom of H", "bonded_neighbours_Å": {"H83": "none"}, "loewdin_charges_e": {"H83": 0.0, "mean of all atoms": 0.0}, "moments_muB": {"molecule": 1.0, "H83": 1.0}}, {"state": "the path's start", "is": "no minimum, but the point from which DFT's free relaxation began, as the potential's search placed it", "energy_eV": -0.11, "lengths_Å": {"Ge44–H83": 3.53}}, {"state": "the path's end", "is": "a minimum", "energy_eV": -0.87, "lengths_Å": {"Ge44–H83": 1.56}, "stiff_vibrations_per_cm": [1923, 2065, 2107, 2143], "bonded_neighbours_Å": {"Ge44": "H83 1.56, Si51 2.41, Ge52 2.44, Ge39 2.47", "H83": "Ge44 1.56"}, "loewdin_charges_e": {"Ge44": 0.03, "H83": -0.05, "mean of all atoms": 0.03}, "moments_muB": {"cell": 1.0, "Ge36": 0.44}, "gap_eV": {"r²SCAN+rVV10": 0.68, "HSE06-D3(BJ)": 0.99}, "dipole_e_Å": -0.03, "other_bonds_since_the_reactants": "Ge36–Ge44 parted"}]}, "structures": {"about": "Positions in Å of the reacting groups and the atoms that hold them, with the vacuum along +z. The minima and saddles are r²SCAN+rVV10's. The slab is periodic in its plane, so two bonded atoms may be printed a cell apart.", "the path's start": "Ge36 5.58 2.82 12.44; Ge39 8.33 -0.04 12.60; Ge44 6.86 1.39 13.95; Si51 4.98 0.46 15.12; Ge52 8.43 2.66 15.29; H83 7.64 0.09 17.14", "the path's end": "Ge36 5.57 2.79 12.42; Ge39 8.34 -0.04 12.62; Ge44 7.23 0.86 14.64; Si51 4.92 0.47 15.18; Ge52 8.53 2.76 15.45; H83 7.79 -0.23 15.61"}, "notes_on_the_results": {"doubts": ["By the path's end, Ge36–Ge44 parted too. The search didn't ask for that, and the energies include it."]}, "run_times": ["search for the lowest product with the learned potential PET-MAD and D3(BJ), 2 runs (82 to 83 atoms): 212 to 220 s each on 16 vCPUs (AMD EPYC).", "r²SCAN+rVV10 relaxation, with the learned potential PET-MAD choosing the steps, 9 runs (80 to 83 atoms): 28 to 812 s each on 16 vCPUs (AMD EPYC, Intel Xeon).", "r²SCAN+rVV10 single point, with a search for lower electronic states, 13 runs (80 to 83 atoms): 54 to 570 s each on 16 vCPUs (AMD EPYC, Intel Xeon).", "r²SCAN+rVV10 relaxation of a molecule in the DFT code, with the learned potential PET-MAD choosing the steps, 2 runs (1 to 2 atoms): 10 to 36 s each on 8 vCPUs (AMD EPYC).", "r²SCAN+rVV10 single point of a molecule in the DFT code, with a search for lower electronic states, 2 runs (1 to 2 atoms): 17 to 39 s each on 8 vCPUs (AMD EPYC).", "relaxations with the learned potential PET-MAD and D3(BJ) (82 atoms): 126 s on 8 vCPUs (AMD EPYC).", "search for the step's paths with the learned potential PET-MAD and D3(BJ), 2 runs (83 atoms): 291 to 302 s each on 16 vCPUs (AMD EPYC, Intel Xeon).", "starts for a second search with the learned potential PET-MAD and D3(BJ), 2 runs (83 atoms): 182 to 240 s each on 8 vCPUs (AMD EPYC).", "searches for saddles and their ends with a learned potential, and not DFT, 2 runs (83 atoms): 49 to 50 s each on one shared H100.", "r²SCAN+rVV10 search for saddles and their ends in the DFT code, with the learned potential PET-MAD choosing the steps, 2 runs (83 atoms): 720 to 3,769 s each on 16 vCPUs (AMD EPYC).", "rev-vdW-DF2 single point of a molecule in the DFT code, with a search for lower electronic states (1 atoms): 11 s on 8 vCPUs (AMD EPYC).", "RPBE single point of a molecule in the DFT code, with a search for lower electronic states (1 atoms): 8 s on 8 vCPUs (AMD EPYC).", "HSE06-D3(BJ) single point of a molecule in the DFT code, with a search for lower electronic states (1 atoms): 8 s on 8 vCPUs (AMD EPYC).", "rev-vdW-DF2 single point, with a search for lower electronic states, 4 runs (82 to 83 atoms): 81 to 186 s each on 16 vCPUs (AMD EPYC, Intel Xeon).", "RPBE single point, with a search for lower electronic states, 4 runs (82 to 83 atoms): 37 to 278 s each on 16 vCPUs (AMD EPYC, Intel Xeon).", "HSE06-D3(BJ) single point, with a search for lower electronic states, 3 runs (82 to 83 atoms): 16 to 20 s each on one H200.", "r²SCAN+rVV10 force constants by finite differences in the DFT code, 5 runs (82 to 83 atoms): 331 to 1,495 s each on 16 vCPUs (AMD EPYC, Intel Xeon).", "r²SCAN+rVV10 force constants by finite differences in the DFT code (1 atoms): 29 s on 8 vCPUs (AMD EPYC).", "single points of a molecule or a capped cluster in HSE06-D3(BJ), ωB97M-V, r²SCAN+rVV10, in a triple-zeta basis, in the DFT code, 5 runs (1 to 28 atoms): 4 to 82 s each on 8 vCPUs (AMD EPYC, Intel Xeon).", "search for open lines to the bond with the learned potential PET-MAD and D3(BJ) (83 atoms): 346 s on 16 vCPUs (AMD EPYC).", "r²SCAN+rVV10 search for a direct attack in the DFT code, with the learned potential PET-MAD choosing the steps, 5 runs (83 atoms): 835 to 3,089 s each on 16 vCPUs (AMD EPYC, Intel Xeon).", "first guesses at the step's saddles with the learned potential PET-MAD and D3(BJ) (83 atoms): 93 s on 16 vCPUs (Intel Xeon).", "relaxations with a learned potential, and not DFT (83 atoms): 18 s on one shared H100.", "checks of the proposed structures with the learned potential PET-MAD and D3(BJ) (83 atoms): 12 s on 8 vCPUs (AMD EPYC).", "search for an intact product with the learned potential PET-MAD and D3(BJ) (83 atoms): 526 s on 16 vCPUs (AMD EPYC).", "HSE06-D3(BJ) single point, with a search for lower electronic states (83 atoms): 768 s on 16 vCPUs (Intel Xeon).", "CCSD(T) of a molecule or a capped cluster in a triple-zeta basis, with MP2 in a quadruple-zeta one, in the DFT code, 2 runs (20 to 21 atoms): 271 to 396 s each on 16 vCPUs (AMD EPYC, Intel Xeon).", "CCSD(T) of a molecule or a capped cluster in a triple-zeta basis, with MP2 in a quadruple-zeta one, in the DFT code (1 atoms): 3 s on 8 vCPUs (AMD EPYC)."]}